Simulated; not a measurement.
{"case": "P in place of Ge at the interface of NiGe(101) on Ge(111)", "method": "The results below are calculated by density functional theory, and not measured. Each follows the name of its functional. The learned potential PET-MAD relaxed 273 starting structures. From its lowest and displacements of the best, r²SCAN in our DFT code (PAW, 500 eV, Gaussian smearing of 0.1 eV) relaxed 32 to 0.02 eV/Å on a shifted 3×3 k-mesh, and gave the listed sites' values on 6×5. The slab has a dipole correction. Its two ends are held, at the distance that PET-MAD's relaxation or else the clean cell gave, unless r²SCAN's stress across it was over 0.3 GPa and so reset that. HSE06, also in our DFT code, ran on the whole cell at r²SCAN's structures. Its value is its difference from r²SCAN on 2×2, added to r²SCAN's. Taking that on 2×2 with another shift instead moves the energies and shifts that are given by up to 0.08 eV. For 4 of HSE06's sites our DFT code warned that a state with a gap or unpaired electrons might lie lower, which wasn't pursued. Band edges are the bulk crystal's in the same functional, placed in the cell by the potential at its atoms. For the lower density, only each region's lowest site, and any undistorted rival of a distorted one, were relaxed again by r²SCAN in a wider cell, with spin where they had it and values on 3×3. The meshes leave a change of under about 0.03 eV between the densities unresolved. A site has spin only where a moment is given. Nothing has spin–orbit coupling.", "check_against_measurements": "This method failed its check against measurements: r²SCAN missed 14 segregation and partition energies at silicides and germanides by 0.46 eV (root mean square), against 0.28 eV for guessing zero, though nearly all of those rest on one study each and about half weren't at equilibrium. Its shifts at the lowest site missed 22 measured changes in the effective barrier, mostly at unknown densities of dopant, by 0.26 eV, against 0.29 eV for guessing no change, and had the right sign for only 11 of the 15 that were 0.1 eV or more. No measurement tested the segregation energy from the semiconductor's interior, which site is lowest, the barriers themselves, or any value in HSE06 or at the lower density.", "numerical_checks": "In 24 cases at contacts, r²SCAN single points in VASP came within 0.08 eV of our DFT code's for one segregation energy each and any shift, and a finer k-mesh moved those by up to 0.04 eV. A longer search found no lower site for that energy but for a form of Se in Si that only a dense sheet can take. A slab thinner by a fifth moved four dopants' energies at one contact by up to 0.07 eV from the semiconductor's interior and 0.13 eV from the metal's.", "limits": "This is one ordered interface at 0 K, with one dopant atom in each cell. It has no steps, dislocations, vacancies, clusters or second phases, which can dominate a real sample, and nothing tests whether so much of the dopant would dissolve.", "interface": "Calculated figures here are r²SCAN's, unless another method is named. NiGe (MnP type, space group Pnma, with a = 5.31, b = 3.45 and c = 5.80 Å before straining) is laid with its (101) face on Ge(111), and its [1 0 −1] direction along the semiconductor's [1 0 −1]. The semiconductor has r²SCAN's own lattice, and the contact is strained to fit it, by +2.0% along that direction and +0.7% across it. That leaves it under a mean tension of 2.8 GPa, which a relaxed film lacks. That stress lowers a dopant's energy inside the contact by about 0.09 eV for each 5 Å³ that it adds, and does the opposite for one that shrinks the crystal. This orientation was picked because it fits a small cell, and needn't be the one in which a real film grows. The Ge ends in a plane of 4 Ge. The next plane has 4 Ge, and the one over it 4 Ni and 2 Ge. At the interface, 3 Ge lie off the contact's own sites, and are counted with it. The bonds from the semiconductor to the contact, up to 1.2 times the sum of the covalent radii, are 4 Ge–Ge of 2.43 to 2.53 Å. The slab has 30 Å of the semiconductor under 16 Å of the contact. The contact's far face is held on the strained crystal's sites, and is bare. Hydrogen closes every bond of the semiconductor's far face. The learned potential PET-MAD searched over where each crystal ends and how the two lie, with single atoms of Ni and Ge added or removed, and r²SCAN relaxed 10 of its lowest structures. The lowest of those was taken. Short anneals with that potential then found no lower arrangement of the same atoms, and in r²SCAN another is only 0.17 eV higher. The search may have missed a lower structure, and kept only abrupt ones, so any mixing or further reaction of the two crystals is left out. The structure wasn't compared with a measured one.", "definitions": "The segregation energy is that of the cell with P on the lowest site found at the interface, less that with it on the lowest found in one side's interior, both in place of Ge. It is negative where the dopant prefers the interface, which reaches from about 4.8 Å under the boundary to 3.7 Å over it. The boundary is the height at which Ge, below, meets NiGe. The energies in sites count from that lowest site at the interface. Every cell is neutral and has one dopant, so in an interior too the dopants form a sheet. Its carriers can pass to the other side, 1 to 2 nm away, so that reference isn't a bulk crystal's at a set Fermi level. The shift is the doped cell's barrier for electrons less the clean cell's, from the electrostatic potential at the deep atoms of each side, so that it includes any band bending in the first 1 to 2 nm. The barrier for holes changes by as much the other way. A barrier lies between the Fermi level and a band edge of bulk Ge, and is negative where the Fermi level is in that band. P was also tried in place of Ni or as an interstitial, with DFT only where the potential put that near the lowest. Sites that replace different atoms are compared at the chemical potentials that the crystals Ge and NiGe set.", "warnings": ["HSE06 had a coarse k-mesh here, on which other contacts' shifts were up to about 0.1 eV off.", "Some of these results are doubtful; see the notes after them."], "dopant_density_in_1e14_per_cm2": 1.79, "segregation_energy_eV": {"from the interior of Ge": {"r2SCAN": -1.28, "HSE06": -1.29}, "from the interior of NiGe": {"r2SCAN": -0.1, "HSE06": -0.23}}, "electron_barrier_shift_eV": {"r2SCAN": 0.03, "HSE06": 0.08}, "lowest_site_at_the_interface": {"relaxed_in": "r2SCAN", "place": "the first atomic layer of NiGe", "sort": "in place of Ge", "height_over_the_boundary_A": 0.9, "neighbours": "1 Ni at 2.15 Å and 2 Ge at 2.30 to 2.35 Å", "replaces_atom": 87}, "partition_energy_eV": {"inside NiGe less inside Ge": {"r2SCAN": -1.18, "HSE06": -1.06}}, "barriers_eV": {"r2SCAN": {"clean": {"for electrons": 0.25, "for holes": 0.11}, "doped": {"for electrons": 0.28, "for holes": 0.08}}, "HSE06": {"clean": {"for electrons": 0.46, "for holes": 0.29}, "doped": {"for electrons": 0.54, "for holes": 0.21}}}, "at_a_lower_density_in_r2SCAN": {"dopant_density_in_1e14_per_cm2": 0.9, "segregation_energy_eV": {"from the interior of Ge": -1.21, "from the interior of NiGe": -0.15}, "electron_barrier_shift_eV": 0.02, "neighbours_at_the_interface": "1 Ni at 2.16 Å and 2 Ge at 2.30 to 2.35 Å"}, "sites": [{"relaxed_in": "r2SCAN", "place": "the interior of Ge", "sort": "in place of Ge", "height_over_the_boundary_A": -15.2, "neighbours": "4 Ge at 2.42 to 2.45 Å", "replaces_atom": 33, "counts_as_the_interface": false, "energy_eV": {"r2SCAN": 1.28, "HSE06": 1.29}, "raises_the_upper_ends_levels_against_the_lowers_by_eV": {"r2SCAN": 0.58}}, {"relaxed_in": "r2SCAN", "place": "the sixth atomic layer of Ge", "sort": "in place of Ge", "height_over_the_boundary_A": -8.6, "neighbours": "4 Ge at 2.41 to 2.44 Å", "replaces_atom": 49, "counts_as_the_interface": false, "energy_eV": {"r2SCAN": 1.16}, "raises_the_upper_ends_levels_against_the_lowers_by_eV": {"r2SCAN": 0.51}}, {"relaxed_in": "r2SCAN", "place": "the third atomic layer of Ge", "sort": "in place of Ge", "height_over_the_boundary_A": -4.6, "neighbours": "4 Ge at 2.40 to 2.43 Å", "replaces_atom": 52, "counts_as_the_interface": true, "energy_eV": {"r2SCAN": 0.95, "HSE06": 0.93}, "electron_barrier_shift_eV": {"r2SCAN": -0.46, "HSE06": -0.59}}, {"relaxed_in": "r2SCAN", "place": "the first atomic layer of Ge", "sort": "in place of Ge", "height_over_the_boundary_A": -1.3, "neighbours": "4 Ge at 2.38 to 2.46 Å", "replaces_atom": 112, "counts_as_the_interface": true, "energy_eV": {"r2SCAN": 0.69}, "electron_barrier_shift_eV": {"r2SCAN": -0.32}}, {"relaxed_in": "r2SCAN", "place": "the first atomic layer of NiGe", "sort": "in place of Ge", "height_over_the_boundary_A": 0.9, "neighbours": "1 Ni at 2.15 Å and 2 Ge at 2.30 to 2.35 Å", "replaces_atom": 87, "counts_as_the_interface": true, "energy_eV": {"r2SCAN": 0.0, "HSE06": 0.0}, "electron_barrier_shift_eV": {"r2SCAN": 0.03, "HSE06": 0.08}}, {"relaxed_in": "r2SCAN", "place": "the first atomic layer of NiGe", "sort": "in place of Ge", "height_over_the_boundary_A": 1.2, "neighbours": "2 Ni at 2.28 Å and 2 Ge at 2.36 to 2.37 Å", "replaces_atom": 82, "counts_as_the_interface": true, "energy_eV": {"r2SCAN": 0.15, "HSE06": 0.09}, "electron_barrier_shift_eV": {"r2SCAN": -0.12, "HSE06": -0.17}}, {"relaxed_in": "r2SCAN", "place": "the second atomic layer of NiGe", "sort": "in place of Ge", "height_over_the_boundary_A": 2.9, "neighbours": "4 Ni at 2.22 to 2.28 Å and 1 Ge at 2.45 Å", "replaces_atom": 94, "counts_as_the_interface": true, "energy_eV": {"r2SCAN": 0.31}, "electron_barrier_shift_eV": {"r2SCAN": -0.01}}, {"relaxed_in": "r2SCAN", "place": "the second atomic layer of NiGe", "sort": "in place of Ge", "height_over_the_boundary_A": 2.9, "neighbours": "4 Ni at 2.21 to 2.28 Å and 1 Ge at 2.45 Å", "replaces_atom": 106, "counts_as_the_interface": true, "energy_eV": {"r2SCAN": 0.29}, "electron_barrier_shift_eV": {"r2SCAN": -0.01}}, {"relaxed_in": "r2SCAN", "place": "the interior of NiGe", "sort": "in place of Ge", "height_over_the_boundary_A": 8.2, "neighbours": "6 Ni at 2.17 to 2.43 Å", "replaces_atom": 116, "counts_as_the_interface": false, "energy_eV": {"r2SCAN": 0.1, "HSE06": 0.23}}, {"relaxed_in": "r2SCAN", "place": "the interior of NiGe", "sort": "in place of Ge", "height_over_the_boundary_A": 8.8, "neighbours": "6 Ni at 2.21 to 2.34 Å", "replaces_atom": 115, "counts_as_the_interface": false, "energy_eV": {"r2SCAN": 0.15}}], "change_in_an_electrons_potential_energy": {"about": "In r²SCAN, with the dopant on that lowest site: the median over the other atoms in slices of 4 Å, against the deep atoms of Ge.", "height_over_the_boundary_A": [-30, -26, -21, -18, -15, -10, -6, -2, 2, 6, 10, 14, 17], "eV": [0.0, 0.0, 0.0, 0.0, 0.0, 0.0, 0.01, 0.01, -0.02, -0.03, -0.03, -0.03, -0.03]}, "structures": {"about": "Cartesian positions in Å, both relaxed in r²SCAN. The doped one has the lowest site at the interface, and began from PET-MAD's relaxed structure. Atoms count from 1.", "cell": [[0.0, 6.9508, 0.0], [-8.0261, 0.0, 0.0], [0.0, 0.0, 62.732]], "boundary_z": 39.51, "held_atoms": [1, 2, 7, 8, 13, 14, 19, 20, 25, 26, 27, 28, 125, 126, 127, 128, 129, 130, 131, 132, 145, 146, 147, 148, 149, 150, 151, 152], "clean": ["Ge -0.006 2.322 8.041", "Ge -6.026 3.480 8.822", "Ge -6.026 3.482 11.270", "Ge -4.020 4.640 12.090", "Ge -4.020 4.641 14.545", "Ge -2.014 5.799 15.365", "Ge -2.013 5.797 8.042", "Ge -0.006 0.005 8.822", "Ge -0.007 0.007 11.270", "Ge -6.026 1.164 12.090", "Ge -6.027 1.165 14.545", "Ge -4.020 2.323 15.365", "Ge -4.019 2.322 8.041", "Ge -2.013 3.480 8.822", "Ge -2.013 3.482 11.270", "Ge -0.007 4.640 12.090", "Ge -0.007 4.641 14.545", "Ge -6.027 5.799 15.365", "Ge -6.026 5.797 8.043", "Ge -4.019 0.005 8.822", "Ge -4.020 0.007 11.270", "Ge -2.013 1.164 12.090", "Ge -2.014 1.165 14.545", "Ge -0.007 2.323 15.365", "H -0.006 2.323 6.500", "H -2.013 5.798 6.501", "H -4.019 2.323 6.500", "H -6.025 5.798 6.502", "Ge -2.014 5.800 17.823", "Ge -0.008 0.007 18.643", "Ge -0.009 0.008 21.101", "Ge -6.028 1.166 21.921", "Ge -6.029 1.167 24.379", "Ge -4.024 2.325 25.202", "Ge -4.026 2.326 27.661", "Ge -2.019 3.484 28.479", "Ge -2.022 3.485 30.938", "Ge -0.024 4.648 31.765", "Ge -0.035 4.649 34.227", "Ge -6.049 5.809 35.017", "Ge -4.021 2.324 17.822", "Ge -2.015 3.482 18.642", "Ge -2.015 3.483 21.100", "Ge -0.008 4.640 21.918", "Ge -0.008 4.641 24.375", "Ge -6.029 5.799 25.196", "Ge -6.030 5.801 27.653", "Ge -4.020 6.952 28.466", "Ge -4.017 6.949 30.920", "Ge -2.023 1.163 31.747", "Ge -2.025 1.165 34.204", "Ge -8.017 2.300 34.956", "Ge -6.027 5.800 17.823", "Ge -4.021 0.007 18.643", "Ge -4.021 0.008 21.102", "Ge -2.015 1.166 21.922", "Ge -2.016 1.168 24.381", "Ge -0.009 2.325 25.202", "Ge -0.009 2.327 27.662", "Ge -6.031 3.489 28.486", "Ge -6.033 3.493 30.948", "Ge -4.021 4.641 31.777", "Ge -4.027 4.644 34.248", "Ge -2.035 5.823 35.089", "Ge -0.008 2.324 17.822", "Ge -6.027 3.482 18.642", "Ge -6.027 3.483 21.099", "Ge -4.021 4.640 21.920", "Ge -4.022 4.642 24.378", "Ge -2.013 5.799 25.195", "Ge -2.012 5.799 27.651", "Ge -0.009 0.008 28.477", "Ge -0.008 0.012 30.936", "Ge -6.013 1.166 31.733", "Ge -6.000 1.164 34.180", "Ge -4.014 2.322 35.071", "Ge -6.078 5.811 37.467", "Ge -4.112 6.954 38.382", "Ge -7.964 0.063 40.927", "Ge -7.977 2.307 37.386", "Ge -6.030 3.505 38.293", "Ge -6.641 3.555 40.667", "Ge -2.027 5.845 37.581", "Ge -8.029 0.047 38.395", "Ge -4.671 0.061 40.806", "Ge -4.017 2.326 37.555", "Ge -1.082 3.547 40.487", "Ni -2.275 0.048 42.205", "Ni -6.304 1.597 42.041", "Ni -5.006 1.842 44.483", "Ni -0.967 0.069 44.593", "Ge -3.334 0.061 44.388", "Ge -0.701 1.762 42.848", "Ge -3.906 1.905 42.314", "Ge -6.565 0.069 43.839", "Ni -6.703 0.063 46.106", "Ni -2.711 1.747 46.065", "Ge -5.125 1.802 46.818", "Ge -0.359 1.810 46.152", "Ni -2.264 3.545 42.375", "Ni -6.302 5.488 42.055", "Ni -5.013 5.233 44.486", "Ni -0.892 3.533 44.528", "Ge -3.278 3.539 44.563", "Ge -0.687 5.313 42.870", "Ge -3.919 5.167 42.320", "Ge -6.562 3.535 43.627", "Ni -6.707 3.538 46.000", "Ni -2.712 5.328 46.067", "Ge -5.127 5.274 46.819", "Ge -0.361 5.267 46.146", "Ge -1.939 3.469 38.216", "Ni -1.386 1.806 48.410", "Ni -5.403 0.063 48.461", "Ge -7.751 0.062 48.330", "Ge -2.991 0.062 47.696", "Ni -3.100 0.062 49.995", "Ni -7.123 1.804 49.917", "Ni -5.828 1.801 52.296", "Ni -1.772 0.061 52.331", "Ge -4.134 0.062 52.246", "Ge -1.509 1.803 50.728", "Ge -4.775 1.804 50.064", "Ge -7.402 0.062 51.544", "Ni -7.453 0.061 53.860", "Ni -3.458 1.799 53.819", "Ni -2.141 1.799 56.191", "Ni -6.135 0.061 56.232", "Ge -0.462 0.061 56.109", "Ge -5.868 1.799 54.613", "Ge -1.105 1.799 53.941", "Ge -3.726 0.061 55.438", "Ni -1.385 5.270 48.410", "Ni -5.388 3.538 48.443", "Ge -7.731 3.538 48.306", "Ge -2.971 3.538 47.657", "Ni -3.096 3.537 49.983", "Ni -7.122 5.270 49.917", "Ni -5.828 5.273 52.295", "Ni -1.773 3.537 52.336", "Ge -4.132 3.537 52.239", "Ge -1.509 5.271 50.727", "Ge -4.775 5.271 50.064", "Ge -7.409 3.537 51.545", "Ni -7.453 3.537 53.860", "Ni -3.458 5.274 53.819", "Ni -2.141 5.274 56.191", "Ni -6.135 3.537 56.232", "Ge -0.462 3.537 56.109", "Ge -5.868 5.274 54.613", "Ge -1.105 5.274 53.941", "Ge -3.726 3.537 55.438"], "doped": ["Ge -0.006 2.322 8.115", "Ge -6.026 3.480 8.896", "Ge -6.033 3.484 11.343", "Ge -4.027 4.642 12.162", "Ge -4.033 4.645 14.617", "Ge -2.027 5.803 15.436", "Ge -2.013 5.797 8.116", "Ge -0.006 0.005 8.896", "Ge -0.013 0.009 11.343", "Ge -6.033 1.167 12.162", "Ge -6.039 1.170 14.617", "Ge -4.033 2.328 15.436", "Ge -4.019 2.322 8.115", "Ge -2.012 3.480 8.896", "Ge -2.019 3.484 11.343", "Ge -0.014 4.642 12.162", "Ge -0.020 4.645 14.617", "Ge -6.040 5.803 15.436", "Ge -6.026 5.797 8.116", "Ge -4.019 0.005 8.896", "Ge -4.026 0.009 11.343", "Ge -2.020 1.167 12.162", "Ge -2.026 1.170 14.617", "Ge -0.020 2.328 15.436", "H -0.006 2.323 6.574", "H -2.013 5.798 6.575", "H -4.019 2.323 6.574", "H -6.025 5.798 6.575", "Ge -2.033 5.806 17.893", "Ge -0.028 0.013 18.712", "Ge -0.034 0.017 21.170", "Ge -6.054 1.175 21.989", "Ge -6.061 1.178 24.446", "Ge -4.056 2.335 25.268", "Ge -4.063 2.338 27.726", "Ge -2.057 3.496 28.541", "Ge -2.067 3.498 30.997", "Ge -0.070 4.663 31.823", "Ge -0.089 4.669 34.280", "Ge -6.100 5.822 35.068", "Ge -4.039 2.331 17.892", "Ge -2.034 3.489 18.712", "Ge -2.040 3.492 21.169", "Ge -0.034 4.649 21.987", "Ge -0.039 4.652 24.443", "Ge -6.062 5.811 25.264", "Ge -6.068 5.814 27.720", "Ge -4.058 6.965 28.533", "Ge -4.060 6.962 30.986", "Ge -2.070 1.179 31.812", "Ge -2.076 1.184 34.269", "Ge -8.066 2.320 35.007", "Ge -6.046 5.806 17.893", "Ge -4.040 0.013 18.713", "Ge -4.046 0.017 21.170", "Ge -2.041 1.175 21.990", "Ge -2.047 1.179 24.448", "Ge -0.041 2.336 25.268", "Ge -0.047 2.340 27.726", "Ge -6.069 3.500 28.549", "Ge -6.077 3.507 31.010", "Ge -4.066 4.653 31.838", "Ge -4.075 4.658 34.307", "Ge -2.089 5.841 35.146", "Ge -0.026 2.331 17.893", "Ge -6.046 3.489 18.712", "Ge -6.052 3.492 21.169", "Ge -4.047 4.650 21.990", "Ge -4.053 4.653 24.448", "Ge -2.044 5.810 25.264", "Ge -2.048 5.813 27.720", "Ge -0.045 0.024 28.548", "Ge -0.049 0.030 31.008", "Ge -6.050 1.183 31.806", "Ge -6.036 1.187 34.257", "Ge -4.051 2.350 35.167", "Ge -6.142 5.811 37.511", "Ge -4.173 6.947 38.426", "Ge -7.990 0.052 40.955", "Ge -8.022 2.293 37.430", "Ge -6.097 3.503 38.337", "Ge -6.812 3.531 40.688", "Ge -2.089 5.835 37.636", "Ge -8.094 0.039 38.439", "Ge -4.800 0.046 40.821", "Ge -4.043 2.338 37.670", "P -1.124 3.601 40.478", "Ni -2.286 0.066 42.251", "Ni -6.325 1.605 42.075", "Ni -5.014 1.846 44.493", "Ni -0.986 0.064 44.629", "Ge -3.354 0.059 44.399", "Ge -0.703 1.750 42.863", "Ge -3.918 1.887 42.306", "Ge -6.569 0.058 43.857", "Ni -6.706 0.062 46.123", "Ni -2.719 1.753 46.060", "Ge -5.127 1.803 46.824", "Ge -0.368 1.816 46.152", "Ni -2.245 3.534 42.310", "Ni -6.334 5.449 42.086", "Ni -5.018 5.217 44.494", "Ni -0.903 3.537 44.513", "Ge -3.276 3.534 44.526", "Ge -0.711 5.327 42.874", "Ge -3.916 5.181 42.318", "Ge -6.573 3.529 43.637", "Ni -6.711 3.535 46.006", "Ni -2.717 5.317 46.061", "Ge -5.129 5.269 46.825", "Ge -0.366 5.258 46.150", "Ge -1.931 3.477 38.327", "Ni -1.394 1.802 48.411", "Ni -5.403 0.062 48.465", "Ge -7.754 0.061 48.340", "Ge -2.994 0.060 47.687", "Ni -3.098 0.061 49.988", "Ni -7.123 1.805 49.919", "Ni -5.827 1.800 52.296", "Ni -1.774 0.061 52.333", "Ge -4.134 0.061 52.245", "Ge -1.510 1.802 50.730", "Ge -4.775 1.802 50.065", "Ge -7.403 0.061 51.544", "Ni -7.453 0.061 53.860", "Ni -3.458 1.799 53.819", "Ni -2.141 1.799 56.191", "Ni -6.135 0.061 56.232", "Ge -0.462 0.061 56.109", "Ge -5.868 1.799 54.613", "Ge -1.105 1.799 53.941", "Ge -3.726 0.061 55.438", "Ni -1.392 5.271 48.411", "Ni -5.394 3.536 48.451", "Ge -7.737 3.535 48.304", "Ge -2.975 3.536 47.659", "Ni -3.096 3.536 49.984", "Ni -7.124 5.267 49.919", "Ni -5.828 5.273 52.296", "Ni -1.775 3.536 52.337", "Ge -4.132 3.536 52.242", "Ge -1.510 5.271 50.729", "Ge -4.776 5.271 50.065", "Ge -7.409 3.537 51.548", "Ni -7.453 3.537 53.860", "Ni -3.458 5.274 53.819", "Ni -2.141 5.274 56.191", "Ni -6.135 3.537 56.232", "Ge -0.462 3.537 56.109", "Ge -5.868 5.274 54.613", "Ge -1.105 5.274 53.941", "Ge -3.726 3.537 55.438"]}, "notes_on_the_results": {"warnings": ["On some of the other sites r²SCAN's Fermi level reaches a band edge, which limits their shifts.", "In r²SCAN a site about halfway to the interior of Ge differs from the like site there by −0.11 eV, so that reference depends on its depth or its neighbours."]}, "run_times": ["r²SCAN relaxation in our DFT code, 33 runs (152 to 153 atoms): 515 to 1,444 s each on 16 vCPUs (AMD EPYC).", "search of the dopant's sites with the learned potential PET-MAD (152 atoms): 413 s on 16 vCPUs (Intel Xeon).", "r²SCAN single point in our DFT code, 13 runs (2 to 152 atoms): 5 to 219 s each on 16 vCPUs (AMD EPYC).", "r²SCAN single point in our DFT code, 18 runs (152 to 304 atoms): 198 to 486 s each on 32 vCPUs (AMD EPYC).", "HSE06 single point in our DFT code, 12 runs (152 atoms): 239 to 550 s each on 32 vCPUs (AMD EPYC).", "r²SCAN relaxation in our DFT code, 4 runs (304 atoms): 774 to 1,199 s each on 32 vCPUs (AMD EPYC).", "r²SCAN band edges of a bulk crystal in our DFT code, 2 runs (2 atoms): 6 to 7 s each on 16 vCPUs (AMD EPYC).", "HSE06 band edges of a bulk crystal in our DFT code (2 atoms): 9 s on 16 vCPUs (AMD EPYC)."]}